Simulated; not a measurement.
{"formula": "Li2UO4", "space_group": "Pnma", "property": "refractive index and optical absorption", "method": {"name": "r²SCAN by independent particles, moved to HSE06's gap, without excitons, local fields, phonons or spin–orbit coupling", "program": "dft", "known_error": "In our tests on 54 crystals with direct gaps over 1.2 eV, it missed the refractive index measured below the gap by 3% on average, while Abbe numbers were about a quarter too high, and absorption near the edge was often only half the measured."}, "notes": ["The onsets share the error of HSE06's gap. In our three tests on gaps that end in an empty f level, HSE06 without spin–orbit coupling lay 0 to 1.1 eV above the measured optical gap.", "Coordinates of k are in the reciprocal axes of the conventional cell.", "The remaining notes are on the crystal's structure and ground state.", "Where empty 5f levels set the gap, that in r²SCAN can be far narrower than a hybrid functional's, and we haven't tested it against measurement.", "With spin–orbit coupling a gap in r²SCAN is usually too narrow, so it needn't be nearer the real one than the gap without."], "caution": "Some of these results are doubtful; see the notes after them.", "structure": {"cell": {"a": 10.513, "b": 6.061, "c": 5.11}, "sites": [["Li", "4a", 0, 0, 0], ["Li", "4c", 0.0746, 0.25, 0.4566], ["U", "4c", 0.262, 0.25, 0.0114], ["O", "4c", 0.1033, 0.25, 0.8212], ["O", "4c", 0.413, 0.25, 0.2201], ["O", "8d", 0.1636, 0.0142, 0.2653]], "relaxed_in": "r²SCAN", "starting_structure": "a measured one from the Crystallography Open Database"}, "values": {"refractive_index_at_long_wavelengths": 2.01, "electronic_permittivity": 4.05, "refractive_index_at_589_nm": 2.07, "birefringence_at_long_wavelengths": 0.022, "birefringence_at_589_nm": 0.004, "abbe_number": 25, "onset_of_direct_absorption_at_1_per_μm_eV": 4.1, "onset_above_band_gap_eV": 0.14, "onset_of_direct_absorption_at_10_per_μm_eV": 4.54, "direct_absorption_at_589_nm_per_μm": 0, "efficiency_of_an_ideal_solar_cell_0.5_μm_thick_by_direct_absorption_percent": 0.0}, "ground_state": {"method": "r²SCAN", "program": "dft", "energy_above_hull_meV_per_atom": 0, "magnetic_order": "none"}, "notes_on_the_results": {"notes": ["Every transition is moved up by 1.66 eV, which makes the least direct gap 4.04 eV, as in HSE06. The band gap in HSE06 is 3.97 eV, and without phonons nothing is absorbed between the two.", "The transition across r²SCAN's least direct gap, at a point near k = (0, 0.4, 0.33), is weak: its Kane energy 2|p|²/m is 0.01 eV, as a mean over polarisations (0.02 along a, 0.02 along b and 0.00 along c). That is summed over the 4 transitions within about 0.03 eV of the lowest. No transition at that point up to 3.0 eV higher has a mean Kane energy of 1 eV.", "Some polarisation reaches 1 per μm at 4.06 eV, and at 4.14 eV all of them do, a spread of 0.08 eV. By axis, it is first reached at 4.06 eV along a, 4.14 eV along b and 4.13 eV along c.", "Up to 11 eV, the mean ε₂, smoothed, has peaks of 3.6 at 5.3 eV, 4.0 at 8.3 eV and 3.5 at 9.4 eV.", "With an empty 5f shell, the real absorption can begin far under HSE06's gap. UO₃'s begins about 1 eV under it (Wei et al., Chem. Sci. 16, 6744, 2025), and uranyl salts absorb from 2.5 eV (Skrodzki et al., Sci. Rep. 8, 11629, 2018), though our HSE06 gives UO₂F₂ a gap of 5.0 eV. If p, d or f levels of uranium form a band edge, spin–orbit coupling mixes them, which can brighten a weak or forbidden transition, though not one that parity forbids, and can shrink the spread between polarisations. r²SCAN misplaces the f levels of uranium, so the transitions from or to them are unreliable.", "Spin–orbit coupling, which is left out, narrows the least direct gap by 0.50 eV, and may move the onsets by as much."]}, "run_times": {"this_property": ["HSE06 single point with band energies (28 atoms, 32 k-points, bands at 2 k-points): 3.1 min on 16 vCPUs (Intel Xeon).", "r²SCAN single point with independent-particle optics, 2 runs (28 atoms, 48 k-points): 27 s (1 k-point for the optics, 86 empty bands) and 7.9 min (123 empty bands) on 4 vCPUs (AMD EPYC).", "Together these used 83 vCPU-minutes."]}}